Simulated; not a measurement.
{"formula": "HfAgIn", "space_group": "Cmcm", "property": "relaxed structure and formation energy", "method": {"name": "r²SCAN", "program": "dft", "known_error": "On alloys and other crystals with few anions or none in our tests, it missed measured formation enthalpies by 0.05 eV per atom and volumes by 1.5% on average. Its competing phases and elements may have used any of our builds. Put on one zero, their energies agreed within 0.13 meV per atom in nine of ten, but about one magnetic run in fifty ended in another state."}, "notes": ["A learned potential took the relaxation's first steps, and DFT finished it. No distortion of lower symmetry was looked for, except any that an order of spins or orbitals brings, so the crystal may be unstable against one.", "The values with spin–orbit coupling rest on a further run, with no atom moved. All the others leave it out.", "The hull is built from a list of measured and predicted phases of these elements, in the same method. Most of those were relaxed by a learned potential and then loosely by DFT, which in a few left the potential's cell as it was.", "In our tests the cohesive energies of 22 transition metals missed by 0.4 eV per atom on average, and a compound carries its elements' errors in proportion.", "The states at the Fermi level are averaged over about 0.1 eV.", "The formation energy is relative to hcp Hf, fcc Ag and tetragonal In.", "Our list of phases has no other structure of this formula, so none was compared."], "values": {"formation_energy_eV_per_atom": -0.123, "energy_above_hull_meV_per_atom": 49, "cohesive_energy_eV_per_atom": 4.0, "band_gap_eV": 0.0, "states_at_fermi_level_per_eV_per_atom": 0.38, "unenhanced_sommerfeld_coefficient_mJ_per_K2_per_mol_of_atoms": 0.89, "density_g_per_cm3": 11.15, "volume_Å3_per_atom": 19.91, "magnetic_order": "none", "formation_energy_with_spin_orbit_eV_per_atom": -0.124, "band_gap_with_spin_orbit_eV": 0.0, "states_at_fermi_level_with_spin_orbit_per_eV_per_atom": 0.38, "dimensions_of_bonding": 3, "is_polar": false, "nearest_neighbours_Å": {"Ag–In": 2.91, "Hf–Ag": 2.95}, "neighbours": {"Hf": "4 Ag (2 at 2.95 and 2 at 2.99 Å), 6 In (4 at 3.09 and 2 at 3.16 Å) and 2 Hf at 3.11 Å [cuboctahedron]", "Ag": "4 In (2 at 2.91 and 2 at 2.98 Å), 4 Hf (2 at 2.95 and 2 at 2.99 Å) and 4 Ag at 3.09 Å [cuboctahedron]", "In": "4 Ag (2 at 2.91 and 2 at 2.98 Å), 6 Hf (4 at 3.09 and 2 at 3.16 Å) and 2 In at 3.18 Å [cuboctahedron]"}, "lowest_mixture_of_other_formulas": [{"formula": "HfIn", "space_group": "P4/mmm", "share_of_atoms": 0.667, "formation_energy_eV_per_atom": -0.257, "structure_is_by_analogy": true}, {"formula": "Ag", "share_of_atoms": 0.333}], "energy_above_that_mixture_meV_per_atom": 49}, "structure": {"cell": {"a": 4.388, "b": 12.535, "c": 4.345}, "sites": [["Hf", "4c", 0, 0.0889, 0.25], ["Ag", "4c", 0, 0.7468, 0.25], ["In", "4c", 0, 0.4072, 0.25]], "relaxed_in": "r²SCAN", "before_relaxation": {"source": "a calculated one from the Alexandria database", "space_group": "Cmcm", "cell": {"a": 4.427, "b": 12.69, "c": 4.347}, "sites": [["Hf", "4c", 0, 0.0883, 0.25], ["Ag", "4c", 0, 0.7458, 0.25], ["In", "4c", 0, 0.4083, 0.25]]}}, "notes_on_the_results": {"notes": ["No lower state came from starting with parallel or opposed spins."]}, "run_times": {"relaxation_and_ground_state": ["The learned potential PET-MAD, first guess at the structure, which DFT may not use (6 atoms): 10 s on 4 vCPUs (Intel Xeon).", "r²SCAN single point, 10 runs: from 7 s (6 atoms, 256 k-points, light settings) to 69 s (12 atoms, 128 k-points, spin-polarised, light settings) on 4 vCPUs (Intel Xeon), summing to 4.6 min.", "r²SCAN single point, 2 runs (12 atoms, 144 k-points, spin-polarised, light settings): 25 to 33 s each on 16 vCPUs (Intel Xeon).", "r²SCAN relaxation (6 atoms, 288 k-points, 6 steps): 41 s on 4 vCPUs (Intel Xeon).", "r²SCAN single point with band energies (6 atoms, 400 k-points, bands at 304 k-points): 7 s on 16 vCPUs (AMD EPYC).", "r²SCAN single point with density of states (6 atoms, 192 k-points, 1,536-point k-mesh for the density of states): 40 s on 4 vCPUs (Intel Xeon).", "r²SCAN+SOC single point with density of states (6 atoms, 192 k-points, 1,536-point k-mesh for the density of states): 30 s on 16 vCPUs (Intel Xeon).", "Together these used 50 vCPU-minutes."]}}